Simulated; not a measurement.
{"formula": "La2ZnPtO6", "space_group": "P2_1/c", "property": "Seebeck coefficient against doping and temperature", "of": {"carriers": "holes"}, "method": {"name": "Boltzmann equation at a constant relaxation time, on HSE06's bands with spin–orbit coupling, as our own script fitted them to its levels and r²SCAN's", "program": "The DFT code and BoltzTraP2 26.3.1"}, "notes": ["BoltzTraP2 interpolated the bands from 137 k-points that symmetry leaves distinct, and misses further points near the edges by about 1 meV.", "Each mass is that of one parabolic band with as many holes and the same conductivity or Seebeck coefficient.", "The values without an axis are for grains of all orientations side by side. In so low a symmetry the axes are the conductivity's principal ones, which are found anew at each doping and temperature.", "While one sign of carrier conducts, the coefficient depends on how the relaxation time changes with energy, and not on its length. The second set of values has scattering in proportion to the density of states, which in doped crystals missed measurements by more, nearly always falling short, and sometimes had the wrong sign.", "The highest power factor is sought among the dopings of 10¹⁷ to 10²¹ per cm³ that give the coefficient the carriers' own sign, and leave the Fermi level within 0.5 eV of the gap.", "Doping only moves the Fermi level in the static crystal's bands, which is crude at 10²¹ per cm³. Phonon drag and polarons are left out, and whether the crystal can be so doped or so heated isn't calculated.", "The remaining notes are on the crystal's structure and ground state.", "The gap of an oxide of Zn, Cd, In or tetravalent Sn in r²SCAN is often half the real one."], "caution": "Some of these results are doubtful; see the notes after them.", "structure": {"cell": {"a": 5.591, "b": 5.7, "c": 9.703, "beta": 125.19}, "sites": [["La", "4e", 0.2607, 0.0494, 0.7495], ["Zn", "2a", 0, 0, 0], ["Pt", "2d", 0.5, 0, 0.5], ["O", "4e", 0.1648, 0.0213, 0.2525], ["O", "4e", 0.2553, 0.7037, 0.0464], ["O", "4e", 0.3462, 0.2106, 0.0475]], "relaxed_in": "r²SCAN", "starting_structure": "a calculated one from the Open Quantum Materials Database"}, "values": {"net_doping_per_cm3": [1e+18, 1e+19, 1e+20, 1e+21], "seebeck_coefficient_microvolt_per_K": {"300 K": [586, 389, 201, 66], "600 K": [688, 489, 294, 119], "900 K": [741, 543, 346, 155]}, "seebeck_coefficient_with_scattering_by_density_of_states_microvolt_per_K": {"300 K": [523, 327, 142, -8], "600 K": [618, 420, 224, 43], "900 K": [678, 480, 282, 90]}, "seebeck_coefficient_by_axis_microvolt_per_K": {"best conducting": {"300 K": [586, 389, 201, 65], "600 K": [686, 488, 293, 117], "900 K": [739, 541, 344, 153]}, "second": {"300 K": [589, 392, 204, 72], "600 K": [692, 494, 299, 123], "900 K": [745, 547, 349, 158]}, "third": {"300 K": [583, 386, 198, 61], "600 K": [683, 485, 290, 116], "900 K": [739, 540, 343, 154]}}, "conductivity_over_relaxation_time_1e18_per_ohm_m_s": {"300 K": [0.012, 0.12, 1.2, 7.8], "600 K": [0.0077, 0.077, 0.74, 5.3], "900 K": [0.0047, 0.047, 0.45, 3.6]}, "conductivity_over_relaxation_time_by_axis_1e18_per_ohm_m_s": {"best conducting": {"300 K": [0.014, 0.14, 1.3, 8.7], "600 K": [0.0087, 0.086, 0.83, 5.9], "900 K": [0.0052, 0.052, 0.51, 4.0]}, "second": {"300 K": [0.012, 0.12, 1.2, 8.3], "600 K": [0.008, 0.08, 0.77, 5.7], "900 K": [0.005, 0.05, 0.48, 3.9]}, "third": {"300 K": [0.01, 0.1, 0.98, 6.3], "600 K": [0.0064, 0.064, 0.61, 4.3], "900 K": [0.0038, 0.038, 0.37, 2.9]}}, "fermi_level_below_the_valence_band_top_eV": {"300 K": [-0.11, -0.05, 0.02, 0.13], "600 K": [-0.3, -0.18, -0.06, 0.09], "900 K": [-0.52, -0.34, -0.16, 0.03]}, "conductivity_mass_in_electron_masses": {"300 K": [2.3, 2.3, 2.4, 3.6], "600 K": [3.7, 3.7, 3.8, 5.3], "900 K": [6.0, 6.0, 6.2, 7.8]}, "seebeck_mass_in_electron_masses": {"300 K": [2.1, 2.1, 2.1, 2.3], "600 K": [2.2, 2.2, 2.3, 2.2], "900 K": [2.3, 2.3, 2.3, 2.1]}, "highest_power_factor_over_relaxation_time_1e10_W_per_m_K2_s": {"300 K": 5.1, "600 K": 8.9, "900 K": 9.2}, "doping_at_that_power_factor_per_cm3": {"300 K": 2e+20, "600 K": 4e+20, "900 K": 6e+20}, "seebeck_coefficient_at_that_power_factor_microvolt_per_K": {"300 K": 147, "600 K": 179, "900 K": 192}, "gap_of_these_bands_eV": 3.27}, "ground_state": {"method": "r²SCAN", "program": "dft", "energy_above_hull_meV_per_atom": 0, "magnetic_order": "none"}, "notes_on_the_results": {"notes": ["The bands are r²SCAN's, corrected by a fit to HSE06's own levels at 38 k-points. Near the edges the fit misses a point that is left out of it by about 1 meV, on average.", "The bands have a gap of 3.27 eV, against a gap of 2.00 eV in r²SCAN with spin–orbit coupling. HSE06 places f bands only roughly, so these results would be unreliable if the narrow f bands of La lay near a band edge, which this calculation doesn't tell.", "Within 0.3 eV of their top, the valence bands have maxima at the zone-boundary point k = (0.5, 0.5, −0.5) (one valley), at Γ (one valley, 0.15 eV lower) and at the zone-boundary point k = (0.5, 0.5, −0.5) (one valley, 0.22 eV lower). Here k is in the reciprocal axes of the conventional cell. Valleys with a barrier of under 15 meV between them count as one."], "on_the_method": {"known_error": "In our only tests with gaps over 1 eV in r²SCAN, on three oxides and TiCoSb, whose gaps reach 2.2 eV, it fell short of all 14 measured coefficients, typically by a third."}}, "run_times": {"this_property": ["r²SCAN+SOC single point with band energies, 4 runs (20 atoms, 36 k-points): from 23 s (bands at 8 k-points) to 74 s (bands at 60 k-points) on 16 vCPUs (AMD EPYC), summing to 3.6 min.", "Gaussian-process model of a hybrid's correction to the bands, 3 runs: 2 to 3 s each on 4 vCPUs (AMD EPYC), summing to 7 s.", "HSE06+SOC single point with band energies, 3 runs (20 atoms, 18 k-points, light settings): from 1.8 min (bands at 9 k-points) to 2.1 min (bands at 12 k-points) on 32 vCPUs (AMD EPYC), summing to 5.7 min.", "BoltzTraP2, band interpolation and Boltzmann transport (20 atoms, 10 bands, 137 irreducible k-points): 6 s on 4 vCPUs (AMD EPYC).", "BoltzTraP2, band interpolation and search for valleys (20 atoms, 10 bands, 137 irreducible k-points): 3 s on 4 vCPUs (AMD EPYC).", "Together these used 4.0 vCPU-hours."]}}